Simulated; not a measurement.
{"formula": "Cs2TcCl4F2", "space_group": "C2/m", "property": "magnetic ground state among collinear orders", "method": {"name": "r²SCAN+rVV10", "program": "dft", "known_error": "On insulators without a U in our tests, it told rightly whether a magnet has a net moment or is an antiferromagnet in 124 of 135, missed measured ordered moments by 0.4 μB on average, and gave an order to 9 of 22 that really have none. Its competing phases and elements may have used any of our builds. Put on one zero, their energies agreed within 0.13 meV per atom in nine of ten, but about one magnetic run in fifty ended in another state."}, "notes": ["The moments are spins alone, and a site's is that within a sphere whose radius is about 0.4 of its atom's shortest bond. That holds only a third to three quarters of a 4d or 5d ion's spin.", "Without a U, the gap in r²SCAN+rVV10 of a compound with moments on an open d shell can be several times too narrow."], "caution": "Some of these results are doubtful; see the notes after them.", "structure": {"cell": {"a": 11.749, "b": 6.954, "c": 5.814, "beta": 101.04}, "sites": [["Cs", "4i", 0.3282, 0, 0.6677], ["Tc", "2a", 0, 0, 0], ["Cl", "8j", 0.0898, 0.2409, 0.8094], ["F", "4i", 0.1337, 0, 0.2543]], "relaxed_in": "r²SCAN+rVV10", "starting_structure": "a calculated one from the Alexandria database"}, "values": {"magnetic_order": "antiferromagnetic", "kind_of_order_is_decided_in_this_method": true, "net_moment_μB_per_formula_unit": 0.0, "site_moments_μB": {"Tc": [1.65, -1.65], "Cl": [0.04, -0.04], "F": [0.09, -0.09]}, "list_of_orders": [{"order": "the ground state's order (spins opposed in all of the Tc–Tc pairs at 5.81 Å and half at 6.83 Å)", "energy_meV_per_magnetic_atom": -4.3}, {"order": "spins opposed in none of the Tc–Tc pairs at 5.81 Å and half at 6.83 Å", "energy_meV_per_magnetic_atom": -2.9}, {"order": "spins opposed in all of the Tc–Tc pairs at 5.81 Å and all at 6.83 Å", "energy_meV_per_magnetic_atom": -2.6}, {"order": "spins opposed in all of the Tc–Tc pairs at 5.81 Å and none at 6.83 Å", "energy_meV_per_magnetic_atom": -1.4}, {"order": "parallel spins", "energy_meV_per_magnetic_atom": 0}]}, "ground_state": {"method": "r²SCAN+rVV10", "program": "dft", "energy_above_hull_meV_per_atom": 46}, "notes_on_the_results": {"notes": ["By their coarse meshes of k-points, the list's energies can be several meV off.", "Spins are opposed in all of the Tc–Tc pairs at 5.81 Å and in half at 6.83 Å. The spins form alternating (1 1 −1) layers, 4.3 Å apart.", "This is the lowest state found from seven collinear starts. The list's distances and energies, per Tc, are from rougher runs with fewer k-points, on the structure relaxed from parallel spins. With the full k-points, and relaxed only where that promised a gain, this state lies 4.3 meV per Tc below parallel spins. Relaxing this order promised next to no gain, so its structure is the one to which the parallel start relaxed. The list leaves out further states, from −1.2 up."]}}